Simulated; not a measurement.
{"formula": "AgGaSn", "space_group": "Cm", "property": "plasma frequency and Fermi velocity", "method": {"name": "r²SCAN", "program": "The DFT code and BoltzTraP2 26.3.1", "known_error": "In our tests on 28 metals, its plasma frequencies missed the measured ones by 13% in the median and were mostly too high, most of all in the magnets Fe and FeSn, at 1.7 and 2.6 times the measured."}, "notes": ["BoltzTraP2 interpolated the bands from 3554 irreducible k-points. The sums over the Fermi surface are at 300 K, without spin–orbit coupling. The plasma frequency is Drude's, unscreened. All electrons are taken to have one mean free path λ, which isn't calculated. Correlations that make electrons heavier are left out.", "The remaining notes are on the crystal's structure and ground state.", "r²SCAN puts grey tin, the reference for Sn, about 0.1 eV per atom too far below white tin, the metal (against the real difference in Mehl et al., arXiv:2010.07168). So a metal's formation energy can be about 0.1 eV too high for each Sn atom, as our fit to measured intermetallics also finds, with a wide scatter. That changes its energy above the hull only where elemental Sn is a competing phase."], "structure": {"cell": {"a": 12.979, "b": 3.325, "c": 5.712, "beta": 92.29}, "sites": [["Ag", "2a", 0, 0, 0], ["Ag", "2a", 0.3611, 0, 0.2691], ["Ga", "2a", 0.3628, 0, 0.7711], ["Ga", "2a", 0.7253, 0, 0.5357], ["Sn", "2a", 0.0327, 0, 0.5036], ["Sn", "2a", 0.6876, 0, 0.0345]], "relaxed_in": "r²SCAN", "starting_structure": "a calculated one from the Alexandria database"}, "values": {"plasma_frequency_eV": 7.2, "rms_fermi_velocity_1e5_m_per_s": 11.2, "resistivity_times_mean_free_path_1e-16_ohm_m2": 11.3, "lowest_plasma_frequency_eV": 6.24, "highest_plasma_frequency_eV": 7.93, "resistivity_times_mean_free_path_along_best_axis_1e-16_ohm_m2": 9.98, "resistivity_times_mean_free_path_along_worst_axis_1e-16_ohm_m2": 13.7}, "ground_state": {"method": "r²SCAN", "program": "dft", "energy_above_hull_meV_per_atom": 112, "magnetic_order": "none"}, "notes_on_the_results": {"notes": ["The plasma frequency is 7.93 eV along b, 7.33 at 29° from c and 6.24 at 7° from [101], with a root mean square of 7.20. On their own k-mesh, these sums have 0.33 states per eV and atom at the Fermi level.", "The resistivity times λ is 9.98 × 10⁻¹⁶ Ω m² along b, 10.8 at 30° from c and 13.7 at 8° from [101], with a harmonic mean of 11.3."]}, "run_times": {"this_property": ["r²SCAN single point with band energies (6 atoms, 360 k-points, bands at 168 k-points): 35 s on 4 vCPUs (AMD EPYC).", "r²SCAN single point with band energies, 7 runs (6 atoms, 360 k-points): from 13 s (bands at 457 k-points) to 37 s (bands at 1,777 k-points) on 16 vCPUs, summing to 2.6 min.", "BoltzTraP2, band interpolation and Boltzmann transport, 3 runs (6 atoms): from 8 s (4 bands, 168 irreducible k-points) to 17 s (5 bands, 1,257 irreducible k-points) on 4 vCPUs (Intel Xeon), summing to 41 s.", "BoltzTraP2, band interpolation and Boltzmann transport (6 atoms, 6 bands, 3,554 irreducible k-points): 50 s on 32 vCPUs (AMD EPYC).", "Together these used 73 vCPU-minutes."]}}